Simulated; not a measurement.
{"formula": "GdTiGe", "space_group": "P4/nmm", "property": "altermagnetism and spin splitting", "method": {"name": "r²SCAN", "program": "dft", "known_error": "Its classing of a given order agreed with a second analysis for all 137 antiferromagnets in our tests, so it is as sure as the calculated order and structure."}, "notes": ["The remaining notes are on the crystal's structure and ground state.", "A real form can lie above another if it is made at high pressure or temperature. DFT can also misrank two forms, as r²SCAN puts rutile above anatase, and hcp Co above bcc.", "r²SCAN can give a metal moments that are too large, or that the real one lacks, and can choose the wrong order."], "values": {"is_altermagnet": false, "largest_spin_moment_within_a_sphere_μB": 7.31}, "structure": {"origin_choice": 2, "cell": {"a": 4.047, "c": 7.859}, "sites": [["Gd", "2c", 0.25, 0.25, 0.3524], ["Ti", "2a", 0.75, 0.25, 0], ["Ge", "2c", 0.25, 0.25, 0.7677]], "relaxed_in": "r²SCAN", "starting_structure": "a measured one from the Crystallography Open Database"}, "ground_state": {"method": "r²SCAN", "program": "dft", "energy_above_hull_meV_per_atom": 6, "magnetic_order": "antiferromagnetic"}, "notes_on_the_results": {"notes": ["In the calculated order, Ti spins are parallel out to 6.40 Å, and opposed in all of the Ti–Ti pairs at 7.86 Å and in none at 8.09 Å. In the calculated order, Gd spins are parallel out to 5.72 Å, and opposed in all of the Gd–Gd pairs at 6.23 Å and in none at 6.81 Å. The real crystal's pattern can be another.", "It isn't an altermagnet, since a translation takes one spin's atoms to the other's, which makes the two spins' bands the same at every k-point. None of the orders that were searched is one.", "The remaining notes are on the crystal's structure and ground state.", "The crystal lies 6 meV per atom above another structure of this formula, a measured one (COD 1522160) in space group I4/mmm."]}}